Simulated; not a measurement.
{"formula": "CaSc2O4", "space_group": "Fd-3m", "property": "point defect", "of": {"defect": "Li on Ca's site"}, "method": {"name": "r²SCAN supercell at one k-point, searched from several starting structures in PBEsol, corrected for its size, and set against HSE06's band edges", "program": "VASP 6.6.1, with our DFT code for the band edges and the permittivity, and pydefect 0.10.1 for the correction", "known_error": "Twenty-four acceptors' levels were 0.26 eV from measured ones on average, and mostly too deep, and localised holes were up to 0.8 eV too deep; formation energies were 0.5 eV off for Schottky and Frenkel pairs, nearly all in halides, and a like calculation of neutral oxygen vacancies was 0.8 eV off."}, "notes": ["Charges from +1 to −1 were calculated, in a supercell of 84 atoms whose images lie 11.1 Å apart. There, at one mean-value k-point, away from Γ, VASP relaxed ten defect structures with PBEsol, and then, with r²SCAN, the best at each charge that the defect held. A relaxation stops, often at its first step in the second functional, once it is predicted to gain under 4 meV more in the first or 8 meV in the second, and that gain is counted. One that runs out of steps may have up to 50 meV left. The size correction (after Kumagai and Oba) uses a static permittivity of 16.3.", "This Li has no valence electron left to give once the defect's charge is −1, so at +1 the further holes are on the host's atoms. Only the nearest neighbours are listed, so longer bonds may be left out. HSE06 often makes so wide a gap too narrow, by a few tenths of an eV or, in the widest, by over 2 eV, so levels may lie further from one edge or both than is given, and one just inside the true gap may be missed. The edges' error also passes into the formation energies of charged states, and of those with a shallow or localised carrier.", "The remaining notes are on the crystal's structure and ground state.", "The gap in r²SCAN is typically 20 to 30% too narrow, by our tests."], "caution": "Some of these results are doubtful; see the notes after them.", "structure": {"origin_choice": 2, "cell": {"a": 9.068}, "sites": [["Ca", "8a", 0.125, 0.125, 0.125], ["Sc", "16d", 0.5, 0.5, 0.5], ["O", "32e", 0.2662, 0.2662, 0.2662]], "relaxed_in": "r²SCAN", "starting_structure": "a calculated one from the Open Quantum Materials Database"}, "values": {"host_band_gap_eV": 5.57, "stable_charges": [1, 0, -1], "transition_levels": [{"charges": "+1/0", "above_valence_band_eV": null, "below_conduction_band_eV": null}, {"charges": "0/-1", "above_valence_band_eV": 1.05, "below_conduction_band_eV": 4.52, "kind": "hole localised at the defect"}], "formation_energy_with_fermi_level_at_valence_band_top_eV": {"+1": 2.0, "0": 2.01, "-1": 3.07}, "formation_energy_with_fermi_level_in_mid_gap_eV": 0.28, "growth_for_these_energies": {"favours_the_defect": "most", "chemical_potentials_from_elements_at_0_K_eV": {"Li": -2.8, "Ca": -5.34}, "in_equilibrium_with": ["the phases into which the crystal would decompose, in its place", "O₂ gas at 1000 K and 1 bar", "solid CaO from the Materials Project", "solid Sc₂O₃ from the Materials Project", "solid LiScO₂ from the Materials Project"]}, "unpaired_electrons": {"+1": 0, "0": 1, "-1": 0}, "capture_of_a_carrier": {"charge_before": 0, "captures": "electron", "zero_phonon_line_eV": 4.52, "relaxation_energy_eV": 1.27, "mean_phonon_energy_meV": 57, "huang_rhys_factor": 22.2, "classical_barrier_to_nonradiative_capture_eV": 2.08, "emission_peak_if_radiative_eV": 3.25, "emission_width_at_300_K_eV": 0.71}}, "ground_state": {"method": "r²SCAN", "program": "our DFT code", "energy_above_hull_meV_per_atom": 25, "magnetic_order": "none"}, "notes_on_the_results": {"notes": ["Aligned by the mean electrostatic potential, HSE06's valence-band top lies 0.70 eV below r²SCAN's, and its conduction-band bottom 0.55 eV above r²SCAN's, whose gap is 4.32 eV with the supercell's settings. Unless it is said below, a deep level stays put while those edges move, so its depth changes by that edge's shift.", "The level (+1/0) isn't settled, since if the localised hole comes out too deep, it comes out too near the valence band. The crossing (+1/−1) doesn't depend on that, and lies 0.53 eV above the valence-band top. At the level (0/−1) the hole is localised on a single O (one with 1 Li and 3 Sc neighbours). Its energy is taken from the orbital that it empties, in the distorted cell with that orbital filled, since r²SCAN would spread it out, and moves with the valence-band top from r²SCAN to HSE06.", "At a charge of −1, it has 4 O at 2.15 to 2.18 Å, where Ca had 4 O at 2.22 Å. At a charge of +1, it has 3 O at 2.01 to 2.05 Å, where Ca had 4 O at 2.22 Å (of which 1 O is now 3.36 Å away), and lies 0.5 Å off the site, and one O atom has moved 1.0 Å away from the defect's site, and two O have formed a bond of 1.53 Å. At a charge of 0 the defect has the localised hole. 74% of its orbital is on one O. The O's 3 bonds to Sc, of 2.12 Å, lengthen by 0.10 Å, and its bond to Li, of 2.15 Å, lengthens by 0.52 Å.", "These energies put the crystal 8 meV per atom above its competing phases of other formulas, which is within the functional's error, so it is taken as level with them, which narrows the chemical potentials' range or fixes them.", "At a charge of 0 the defect can capture an electron from the conduction-band bottom, which frees 4.52 eV. The atoms then move, by 2.2 amu^½ Å in mass-weighted distance, and give 1.27 eV to phonons, so the emission peaks at 3.25 eV. Of that relaxation, 0.37 eV is the correction for the cell's size, mostly for the ions' polarisation beyond it. The motion and its forces are only those within the cell. By the forces that set off that motion, the phonons' mean energy is 57 meV, and so the Huang–Rhys factor is 22. That makes the band 0.63 eV wide at half its height in the cold, and 0.71 eV at 300 K. The two states' parabolas cross 2.1 eV up, which is the classical barrier to capture without light. Any error in HSE06's gap passes into these energies. Stiff modes rule the phonons' mean energy, so the Huang–Rhys factor is a lower bound. In our tests in GaN, this method's emission peaks were 0.15 to 0.9 eV too low.", "By this method a hole also traps itself in the perfect crystal, by 0.47 eV, so no more than the rest of its depth binds it to the defect.", "These numbers aren't settled, and are only for information. Counted from the valence-band top, the runs put the level (+1/0) at 0.01 eV.", "O₂ is taken as no richer than at 1000 K and 1 bar, and all else is at 0 K. With the Fermi level less than 2.50 eV below the conduction-band bottom its energy is below zero, so it would form until it had pushed the Fermi level back.", "The remaining notes are on the crystal's structure and ground state.", "The crystal lies 25 meV per atom above another structure of this formula, a measured one (COD 1528585) in space group Pnma."]}, "run_times": {"this_property": ["Our DFT code, r²SCAN single point (14 atoms, 4×4×4 k-mesh): 6 s on 4 vCPUs (Intel Xeon).", "Our DFT code, HSE06 single point with band energies (14 atoms, 3×3×3 k-mesh, bands at 1 k-point): 11 s on 16 vCPUs (Intel Xeon).", "Our DFT code, r²SCAN single point with band energies (14 atoms, 5×5×5 k-mesh, bands at 4 k-points): 6 s on 4 vCPUs (Intel Xeon).", "Our DFT code, r²SCAN DFPT Γ-point phonons, permittivity and Born charges with their ground state (14 atoms, 4×4×4 k-mesh, further k-points of its own for the field's response): 21 s on 16 vCPUs (AMD EPYC).", "pydefect, finite-size charge corrections, 12 runs: 2 to 3 s each on 4 vCPUs, summing to 25 s.", "Its runs, timed or not, include those on the perfect crystal, and any on an element, but not those behind its hull of competing phases."]}}